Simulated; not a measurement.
{"formula": "Ti3MoC4", "space_group": "R-3m", "property": "plasma frequency and Fermi velocity", "method": {"name": "r²SCAN", "program": "The DFT code and BoltzTraP2 26.3.1", "known_error": "In our tests on 28 metals, its plasma frequencies missed the measured ones by 13% in the median and were mostly too high, most of all in the magnets Fe and FeSn, at 1.7 and 2.6 times the measured."}, "notes": ["BoltzTraP2 interpolated the bands from 264 irreducible k-points. The sums over the Fermi surface are at 300 K, without spin–orbit coupling. The plasma frequency is Drude's, unscreened. All electrons are taken to have one mean free path λ, which isn't calculated. Correlations that make electrons heavier are left out."], "caution": "The crystal's structure or ground state is in some doubt; see the notes after the results.", "structure": {"cell": {"a": 3.056, "c": 30.126}, "sites": [["Ti", "3a", 0, 0, 0], ["Ti", "6c", 0, 0, 0.2504], ["Mo", "3b", 0, 0, 0.5], ["C", "6c", 0, 0, 0.1247], ["C", "6c", 0, 0, 0.375]], "relaxed_in": "r²SCAN", "starting_structure": "a calculated one, made by putting other elements into a structure from the Materials Project or the Crystallography Open Database and relaxing it with the learned potential PET-OMat"}, "values": {"plasma_frequency_eV": 4.0, "rms_fermi_velocity_1e5_m_per_s": 5.12, "resistivity_times_mean_free_path_1e-16_ohm_m2": 16.6, "lowest_plasma_frequency_eV": 3.89, "highest_plasma_frequency_eV": 4.06, "resistivity_times_mean_free_path_along_best_axis_1e-16_ohm_m2": 15.7, "resistivity_times_mean_free_path_along_worst_axis_1e-16_ohm_m2": 18.7}, "ground_state": {"method": "r²SCAN", "program": "dft", "energy_above_hull_meV_per_atom": 62, "magnetic_order": "none"}, "notes_on_the_results": {"notes": ["The plasma frequency is 4.06 eV in the ab plane and 3.89 along c, with a root mean square of 4.00.", "The resistivity times λ is 15.7 × 10⁻¹⁶ Ω m² in the ab plane and 18.7 along c, with a harmonic mean of 16.6.", "The remaining notes are on the crystal's structure and ground state.", "Another structure of this formula, one from Alexandria in space group I4/mmm, lies 20 meV per atom below the crystal."]}, "run_times": {"this_property": ["r²SCAN single point with band energies, 2 runs (8 atoms, 675 k-points): 13 s (bands at 111 k-points) and 19 s (bands at 264 k-points) on 4 vCPUs (AMD EPYC).", "r²SCAN single point with band energies (8 atoms, 675 k-points, bands at 320 k-points): 8 s on 16 vCPUs (AMD EPYC).", "BoltzTraP2, band interpolation and Boltzmann transport, 2 runs (8 atoms, 4 bands): 4 s (111 irreducible k-points) and 4 s (264 irreducible k-points) on 4 vCPUs (Intel Xeon).", "Together these used 4.8 vCPU-minutes."]}}